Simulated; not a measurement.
{"fragment": "CH2OH", "formula": "CH3O", "face": "ZrSi₂(021)", "about": "Part of a network of reactions for the thermal atomic layer deposition of ZrSi2 on itself. The slab was cut from the crystal at rev-vdW-DF2's lattice (a = 3.698, b = 14.789, c = 3.674 Å), and is 8.9 Å thick, with its lowest 56% of atoms held and Si outermost. In rev-vdW-DF2 it had the lowest surface energy, by only 2.8%, of 36 endings of 9 low-index faces that aren't polar, each in its smallest cell, at chemical potentials midway between those of the film's equilibria with its two neighbouring solids. In rev-vdW-DF2's tests of this slab with Cl, CO and an adatom, a finer k-mesh than the energies' moved an energy of adsorption by up to 0.02 eV (1.3%), a wider cell (where the site was the same) by 0.03 eV (2.3%), and more held layers by 0.10 eV (7.1%), where the percentages are of those energies' mean size. By rev-vdW-DF2's static energies this ending would take up more Si even at the film's Si-poor limit, so a lone fragment here binds to a face that would probably be partly covered.", "method": "Plane-wave PAW DFT. rev-vdW-DF2 made the structures and vibrations, from starts that learned potentials proposed, and r²SCAN+rVV10, optB88-vdW and RPBE are single points on those structures. optB88-vdW is close kin to rev-vdW-DF2, so their agreement shows little, and RPBE has no dispersion, so it binds large fragments too weakly. A star marks what is adsorbed. Each fragment is alone in its cell on a clean face, where a film that grows is crowded and rough. Energies are electronic, with no zero-point energy unless they say so. The slab is Zr18Si36, with its lowest 30 atoms held, in a cell of 0.92 nm² by 25 Å, with a dipole correction. Its k-mesh is 2×2 shifted for structures and 3×3 for energies, which are extrapolated from a Gaussian smearing of 0.2 eV. Each energy had a search for lower electronic states. rev-vdW-DF2's also tested for a magnet, and the other methods have spin only where it found one. Free molecules and solids were relaxed in rev-vdW-DF2 too, in cells and meshes of their own, and each method has one cutoff for them and the slab. Atoms count as bonded within 1.22 times the sum of their covalent radii plus 0.1 Å, and hollows of different stacking aren't told apart. Wavenumbers are with the slab held still, so by the reduced mass the stretch of a bond to one of its atoms is too low, by up to about half where that atom is much the lighter.", "search": "The learned potential PET-MAD relaxed 40 starts, which were made by docking it at random sites. It then tried 16 changes to the lowest. Another learned potential relaxed 96 more starts. DFT relaxed 5 of the proposed structures.", "known_errors": ["Against 9 binding energies of H, O and small molecules on Ru, Rh and Ir, derived from measurements, the mean absolute error was 0.33 eV (29% of the mean size) in rev-vdW-DF2, 0.49 (43%) in r²SCAN+rVV10, 0.33 (29%) in optB88-vdW and 0.29 (25%) in RPBE. In rev-vdW-DF2, all of them were too strong. RPBE's error is mostly that of NH₃ and two alkanes, which it binds too weakly or not at all. In rev-vdW-DF2, 7 differences between them of over 0.2 eV (0.61 on average) were 25% off, and 100% had the right sign. So rev-vdW-DF2 missed our pass mark (0.2 eV and 25%, with differences under 50% off and 85% right in sign). Trends between faces are barely tested. No measured case had a halogen, a precursor or a large ligand, or was on Mo or a compound.", "A random 75 early fragments were searched again, about three times as hard and from another seed. In rev-vdW-DF2 that found a state over 0.1 eV lower (3% of a mean formation energy) in 6 of them, by at most 0.8 eV. The larger ones among them had had about 50 to 65 starts on PET-MAD, where later ones have 112."], "formation_energy_eV": {"reaction": "CH4(g) + H2O(g) → CH2OH* + 1.5 H2(g)", "rev-vdW-DF2": 0.3, "r²SCAN+rVV10": 0.29, "optB88-vdW": 0.27, "RPBE": 1.07, "range": "0.80 eV, 166% of their mean size (0.03 eV without RPBE)", "signs": "agree"}, "in_rev-vdW-DF2": {"bonded": "C to 1 Si; O to 1 Zr", "bonds_to_the_slab_Å": {"C1–Si(s)": [1.93], "O4–Zr(s)": [2.34]}, "own_bonds_Å": {"C1–H2": 1.1, "C1–H3": 1.1, "C1–O4": 1.47, "O4–H5": 0.98}, "bader_charge_e": -0.68, "bader_charges_e": {"C1": -0.21, "H2": 0.05, "H3": 0.04, "O4": -1.1, "H5": 0.56}, "work_function_eV": {"clean": 4.95, "with_it": 4.46}, "d_band_centre_of_the_bonded_atoms_when_clean_eV": 1.3, "largest_move_of_a_slab_atom_Å": 0.24, "poses_and_their_eV_above_it_on_the_structures_mesh": [["C to 1 Si; O to 1 Zr", 0.0], ["C to 1 Si and 1 Zr; H to 1 Zr", 0.42]], "structure_Å": "C1 0.00 0.00 1.23; H2 -0.49 -0.88 1.68; H3 0.83 0.31 1.89; O4 -1.01 1.06 1.18; H5 -0.60 1.93 1.37; Si(s) 0.59 -0.39 -0.57; Zr(s) -1.77 1.22 -1.03"}, "run_times": ["a search for a fragment's poses with the learned potential PET-MAD (59 atoms): 109 s on 16 vCPUs (AMD EPYC).", "relaxations with a learned potential, and not DFT (59 atoms): 14 s on one shared H100.", "rev-vdW-DF2 relaxation of a slab, 6 runs (54 to 59 atoms): 18 to 322 s each on 16 vCPUs (AMD EPYC, Intel Xeon).", "rev-vdW-DF2 single point on a slab, with a search for lower electronic states, 3 runs (54 to 59 atoms): 11 to 133 s each on 16 vCPUs (AMD EPYC).", "r²SCAN+rVV10 single point on a slab, with a search for lower electronic states, 2 runs (54 to 59 atoms): 72 to 105 s each on 16 vCPUs (Intel Xeon).", "optB88-vdW single point on a slab, with a search for lower electronic states, 2 runs (54 to 59 atoms): 43 to 50 s each on 16 vCPUs (AMD EPYC, Intel Xeon).", "RPBE single point on a slab, with a search for lower electronic states, 2 runs (54 to 59 atoms): 16 to 28 s each on 16 vCPUs (AMD EPYC, Intel Xeon).", "rev-vdW-DF2 force constants of an adsorbate by finite differences in the DFT code (59 atoms): 249 s on 16 vCPUs (Intel Xeon)."]}